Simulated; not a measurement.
{"series": "Mo(CH2CHCH2)(Cp)* → Mo(Cp)* + CH2CHCH2* (Cp is cyclopentadienyl, C5H5), on the clean faces of conductors", "what_changes": "the face", "about": "These values are gathered from the members' own records, and the series may have further members that aren't given here. A pair of members is compared in the methods that have both. The methods disagree on it if two put it in opposite orders, each by more than any stated margin, and it's otherwise too close to tell if one is within that margin. Signs are counted likewise. A percentage is null where the mean size is within the margin. Agreement between methods doesn't show that they're right.", "quantities": [{"quantity": "the reaction's energy, in eV", "methods_and_checks": ["Plane-wave PAW DFT. rev-vdW-DF2 made the structures and vibrations, from starts that learned potentials proposed, and r²SCAN+rVV10, optB88-vdW and RPBE are single points on those structures. optB88-vdW is close kin to rev-vdW-DF2, so their agreement shows little, and RPBE has no dispersion, so it binds large fragments too weakly. A star marks what is adsorbed. Each fragment is alone in its cell on a clean face, where a film that grows is crowded and rough. Energies are electronic, with no zero-point energy unless they say so. Against 9 binding energies of H, O and small molecules on Ru, Rh and Ir, derived from measurements, the mean absolute error was 0.33 eV (29% of the mean size) in rev-vdW-DF2, 0.49 (43%) in r²SCAN+rVV10, 0.33 (29%) in optB88-vdW and 0.29 (25%) in RPBE. In rev-vdW-DF2, all of them were too strong. RPBE's error is mostly that of NH₃ and two alkanes, which it binds too weakly or not at all. In rev-vdW-DF2, 7 differences between them of over 0.2 eV (0.61 on average) were 25% off, and 100% had the right sign. So rev-vdW-DF2 missed our pass mark (0.2 eV and 25%, with differences under 50% off and 85% right in sign). Trends between faces are barely tested. No measured case had a halogen, a precursor or a large ligand, or was on Mo or a compound. In all 26 whole reactions that were checked against tabulated enthalpies (of metal halides, carbonyls and RuO₄), all four methods put the way from the gaseous precursor to the film too far uphill, by a mean 1.6 to 1.9 eV a molecule (47% to 57% of the mean size). Their spread doesn't show this error, and how it's shared among the steps is unknown."], "members": [{"member": "Mo(110)", "note": "Mo(Cp)* has a ring that lies on the slab, and holds its Mo by only one carbon, so it's well on the way to splitting.", "rev-vdW-DF2": -0.26, "r²SCAN+rVV10": -0.24, "optB88-vdW": -0.18, "RPBE": 0.07}, {"member": "Mo(111)", "note": "Mo(CH2CHCH2)(Cp)* has a ring that lies on the slab, and holds its Mo by only one carbon, so it's well on the way to splitting.", "rev-vdW-DF2": -0.43, "r²SCAN+rVV10": -0.45, "optB88-vdW": -0.54, "RPBE": -0.85}, {"member": "Mo(321)", "rev-vdW-DF2": -0.09, "r²SCAN+rVV10": -0.12, "optB88-vdW": -0.1, "RPBE": -0.25}], "agreement": {"margin": 0.05, "all methods but RPBE": {"on_each_member's_sign": {"agree": 3, "disagree": 0}, "on_each_pair's_order": {"agree": 3, "disagree": 0}}, "all methods": {"on_each_member's_sign": {"agree": 2, "disagree": 1}, "on_each_pair's_order": {"agree": 2, "disagree": 1}}, "r²SCAN+rVV10 against rev-vdW-DF2": {"on_each_member's_sign": {"agree": 3, "disagree": 0}, "on_each_pair's_order": {"agree": 3, "disagree": 0}, "mean_difference": -0.01, "mean_absolute_difference_as_percent_of_the_mean_size": 9.0, "mean_absolute_difference_in_changes_between_members_as_percent_of_their_mean_size": 14.7}, "optB88-vdW against rev-vdW-DF2": {"on_each_member's_sign": {"agree": 3, "disagree": 0}, "on_each_pair's_order": {"agree": 3, "disagree": 0}, "mean_difference": -0.0133, "mean_absolute_difference_as_percent_of_the_mean_size": 25.6, "mean_absolute_difference_in_changes_between_members_as_percent_of_their_mean_size": 55.9}, "RPBE against rev-vdW-DF2": {"on_each_member's_sign": {"agree": 2, "disagree": 1}, "on_each_pair's_order": {"agree": 2, "disagree": 1}, "mean_difference": -0.0833, "mean_absolute_difference_as_percent_of_the_mean_size": 116.7, "mean_absolute_difference_in_changes_between_members_as_percent_of_their_mean_size": 220.6}}}, {"quantity": "the barrier, as the rise from the reactants to the highest of them, the top and the products, in eV", "methods_and_checks": ["Plane-wave PAW DFT. rev-vdW-DF2 made the structures and vibrations, from starts that learned potentials proposed, and r²SCAN+rVV10, optB88-vdW and RPBE are single points on those structures. optB88-vdW is close kin to rev-vdW-DF2, so their agreement shows little, and RPBE has no dispersion, so it binds large fragments too weakly. A star marks what is adsorbed. Each fragment is alone in its cell on a clean face, where a film that grows is crowded and rough. Energies are electronic, with no zero-point energy unless they say so. Against 15 barriers of small molecules on Ru, Rh, Ir and NiAl, derived from measurements (three are those of functionals that match molecular beams, one of them RPBE), the mean absolute error was 0.41 eV (46% of the mean size) in rev-vdW-DF2, 0.50 (55%) in r²SCAN+rVV10, 0.35 (39%) in optB88-vdW and 0.16 (18%) in RPBE. On average rev-vdW-DF2 put the 7 from the gas 0.56 eV (77%) too low, the 5 splittings on the surface 0.29 eV (31%) too low and the 3 recombinations 0.28 eV (22%) too high. In rev-vdW-DF2, 29 differences between them of over 0.2 eV (0.87 on average) were 58% off, and 86% had the right sign. So rev-vdW-DF2 missed our pass mark (0.2 eV and 25%, with differences under 50% off and 85% right in sign). RPBE met it. Trends between faces are barely tested. No measured case had a halogen, a precursor or a large ligand, or was on Mo or a silicide. In all 26 whole reactions that were checked against tabulated enthalpies (of metal halides, carbonyls and RuO₄), all four methods put the way from the gaseous precursor to the film too far uphill, by a mean 1.6 to 1.9 eV a molecule (47% to 57% of the mean size). Their spread doesn't show this error, and how it's shared among the steps is unknown."], "members": [{"member": "Mo(110)", "note": "Mo(Cp)* has a ring that lies on the slab, and holds its Mo by only one carbon, so it's well on the way to splitting.", "rev-vdW-DF2": 0.58, "r²SCAN+rVV10": 0.63, "optB88-vdW": 0.49, "RPBE": 0.45}, {"member": "Mo(111)", "note": "Mo(CH2CHCH2)(Cp)* has a ring that lies on the slab, and holds its Mo by only one carbon, so it's well on the way to splitting. ", "rev-vdW-DF2": 0.4, "r²SCAN+rVV10": 0.39, "optB88-vdW": 0.43, "RPBE": 0.59}, {"member": "Mo(321)", "rev-vdW-DF2": 1.15, "r²SCAN+rVV10": 1.22, "optB88-vdW": 1.06, "RPBE": 0.95}], "agreement": {"margin": 0.05, "all methods but RPBE": {"on_each_member's_sign": {"agree": 3, "disagree": 0}, "on_each_pair's_order": {"agree": 3, "disagree": 0}}, "all methods": {"on_each_member's_sign": {"agree": 3, "disagree": 0}, "on_each_pair's_order": {"agree": 2, "disagree": 1}}, "r²SCAN+rVV10 against rev-vdW-DF2": {"on_each_member's_sign": {"agree": 3, "disagree": 0}, "on_each_pair's_order": {"agree": 3, "disagree": 0}, "mean_difference": 0.0367, "mean_absolute_difference_as_percent_of_the_mean_size": 6.1, "mean_absolute_difference_in_changes_between_members_as_percent_of_their_mean_size": 10.7}, "optB88-vdW against rev-vdW-DF2": {"on_each_member's_sign": {"agree": 3, "disagree": 0}, "on_each_pair's_order": {"agree": 3, "disagree": 0}, "mean_difference": -0.05, "mean_absolute_difference_as_percent_of_the_mean_size": 9.9, "mean_absolute_difference_in_changes_between_members_as_percent_of_their_mean_size": 16.0}, "RPBE against rev-vdW-DF2": {"on_each_member's_sign": {"agree": 3, "disagree": 0}, "on_each_pair's_order": {"agree": 2, "disagree": 1}, "mean_difference": -0.0467, "mean_absolute_difference_as_percent_of_the_mean_size": 24.4, "mean_absolute_difference_in_changes_between_members_as_percent_of_their_mean_size": 52.0}}}]}